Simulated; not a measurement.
{"formula": "Zn4TeSe3", "space_group": "P-43m", "property": "lattice thermal conductivity", "of": {"temperature_K": 300}, "method": {"name": "the phonons' Boltzmann equation with three-phonon, four-phonon and isotope scattering, and wave-like tunnelling between branches, on forces from r²SCAN+rVV10", "program": "The DFT code, phono3py 4.13 and FourPhonon 1.3, with our own scripts for the force constants", "known_error": "In our test of r²SCAN near 300 K on 44 crystals that are bonded in three dimensions, it lay typically 13% above single crystals' measured values and 50% above polycrystals', and one in ten was off by a factor of 2."}, "notes": ["The conductivity is the ordered model's. Scattering by disorder is left out, so the disordered alloy's may be several times lower, above all where it mixes unlike masses.", "The conductivity is a mean over directions, for the perfect lattice as it is at 0 K, whether or not that survives to this temperature.", "The force constants were fitted to the forces in 78 randomly displaced supercells, with Born charges found by perturbation theory with r²SCAN.", "The strongest bonds set the cubic forces' share, which says little of a loosely held atom.", "The carriers' medians are weighted by the heat that each mode carries, and that of the free path needn't be the product of the other two. These medians follow whichever modes still carry the heat, so more scattering can raise them.", "Branches are counted from the lowest at each wavevector.", "The phonons' mesh has 1,331 wavevectors, and a listed mode's share of the heat is that of all its equivalent wavevectors together. The modes nearest Γ also stand for the longer waves that the mesh misses, so their shares, and those of the lowest frequencies, depend on the mesh. The four-phonon rates are sampled at random, so the lifetime and share of a mode that is scattered mostly that way can be far off.", "Tunnelling between branches is in the conductivity, and is left out of the shares of the heat and of the medians. Tunnelling isn't calculated again for any figure in grains, with one isotope or without four-phonon scattering.", "The grains' walls are taken to scatter every phonon.", "Wavevectors q are in the reciprocal axes of the conventional cell.", "The values leave out spin–orbit coupling.", "The remaining notes are on the crystal's structure and ground state.", "The gap in r²SCAN+rVV10 is typically 20 to 30% too narrow, by our tests.", "With spin–orbit coupling a gap in r²SCAN+rVV10 is usually too narrow, so it needn't be nearer the real one than the gap without."], "values": {"conductivity_W_per_m_K": 14, "isotopically_pure_conductivity_W_per_m_K": 14, "conductivity_in_100_nm_grains_W_per_m_K": 6.3, "lattice_thermal_diffusivity_mm2_per_s": 8.4, "isochoric_heat_capacity_MJ_per_m3_K": 1.66, "heat_carriers": {"median_free_path_nm": 170, "median_speed_km_per_s": 2.2, "median_lifetime_ps": 64, "percent_of_heat_capacity_that_carries_half_the_heat": 1.2}, "frequency_below_which_heat_is_carried_cm-1": {"50%": 41, "90%": 95}, "percent_of_heat_by_frequency_cm-1": {"0 to 20": 11, "20 to 40": 38, "40 to 60": 26, "60 to 80": 11, "80 to 100": 5, "100 to 120": 4, "120 to 140": 1, "over 140": 4}, "percent_of_heat_by_branch": {"1": 29, "2": 22, "3": 23, "4": 1, "5": 2, "6": 3, "7 to 24": 18}, "modes_that_carry_the_most_heat": [{"branch": 3, "at": "q = (1/11, 1/11, 0)", "equivalent_wavevectors": 12, "frequency_cm-1": 33, "speed_km_per_s": 4.2, "lifetime_ps": 160, "percent_of_heat": 6.7}, {"branch": 3, "at": "q = (1/11, 0, 0)", "equivalent_wavevectors": 6, "frequency_cm-1": 21, "speed_km_per_s": 4.0, "lifetime_ps": 250, "percent_of_heat": 5.2}, {"branch": 3, "at": "q = (2/11, 1/11, 0)", "equivalent_wavevectors": 24, "frequency_cm-1": 49, "speed_km_per_s": 3.9, "lifetime_ps": 62, "percent_of_heat": 3.4}, {"branch": 1, "at": "q = (1/11, 0, 0)", "equivalent_wavevectors": 6, "frequency_cm-1": 14, "speed_km_per_s": 2.5, "lifetime_ps": 380, "percent_of_heat": 3.2}, {"branch": 2, "at": "q = (1/11, 0, 0)", "equivalent_wavevectors": 6, "frequency_cm-1": 14, "speed_km_per_s": 2.5, "lifetime_ps": 380, "percent_of_heat": 3.2}, {"branch": 1, "at": "q = (2/11, 1/11, 0)", "equivalent_wavevectors": 24, "frequency_cm-1": 23, "speed_km_per_s": 2.4, "lifetime_ps": 150, "percent_of_heat": 3.1}, {"branch": 1, "at": "q = (3/11, 2/11, 1/11)", "equivalent_wavevectors": 48, "frequency_cm-1": 35, "speed_km_per_s": 1.9, "lifetime_ps": 110, "percent_of_heat": 2.4}, {"branch": 1, "at": "q = (1/11, 1/11, 0)", "equivalent_wavevectors": 12, "frequency_cm-1": 13, "speed_km_per_s": 1.7, "lifetime_ps": 340, "percent_of_heat": 2.2}], "heat_capacity_weighted_anharmonic_linewidth_percent_of_frequency": 1.1, "cubic_forces_at_classical_thermal_displacements_percent_of_harmonic": 22, "four_phonon_percent_of_heat_carrying_phonons_scattering": 17, "tunnelling_percent_of_conductivity": 2}, "structure": {"cell": {"a": 5.754}, "sites": [["Zn", "4e", 0.2591, 0.2591, 0.2591], ["Te", "1a", 0, 0, 0], ["Se", "3c", 0, 0.5, 0.5]], "relaxed_in": "r²SCAN+rVV10", "starting_structure": "an ordered model of a disordered alloy, made by putting other elements into a structure from the Materials Project or the Crystallography Open Database and relaxing it with the learned potential PET-OMat"}, "ground_state": {"method": "r²SCAN+rVV10", "program": "dft", "energy_above_hull_meV_per_atom": 20, "magnetic_order": "none"}, "notes_on_the_results": {"notes": ["The conductivity would be 23% higher without four-phonon scattering, and 2% lower in the relaxation-time approximation.", "Our own correction for the longest sound waves, which phono3py's mesh samples poorly, gives 10% of the conductivity.", "A separate calculation of its harmonic spectrum, by frozen waves, found no imaginary mode at its own wavevectors."]}, "run_times": {"this_property": ["Drawing of randomly displaced supercells: 1 s on 4 vCPUs (Intel Xeon).", "r²SCAN+rVV10 single point, 58 runs: from 6 s (32 atoms, 2×2×2 k-mesh) to 21 s (40 atoms, 16 k-points) on 16 vCPUs, summing to 11 min.", "r²SCAN+rVV10 single point, 24 runs: from 12 s (24 atoms, 2×2×2 k-mesh) to 29 s (40 atoms, 4 k-points) on 4 vCPUs (AMD EPYC), summing to 7.7 min.", "r²SCAN DFPT permittivity and Born charges with their ground state (8 atoms, 5×5×5 k-mesh, 7×7×7 k-mesh for the density and further k-points of its own for the field's response): 69 s on 4 vCPUs (AMD EPYC).", "phono3py and FourPhonon, phonon Boltzmann transport with three-phonon scattering and randomly sampled four-phonon processes, after a fit of force constants to given forces (8 atoms, 1,331 three-phonon q-points): 72 s on 16 vCPUs (AMD EPYC).", "Together these used 3.8 vCPU-hours."]}}